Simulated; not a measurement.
{"formula": "Ba3SrNb2O9", "space_group": "P-3m1", "property": "Bader charges", "method": {"name": "r²SCAN, with Bader's analysis of the density", "program": "our DFT code", "known_error": "In our tests on over 100 crystals, our DFT code's and VASP's mean charges of an element differed by 0.01 e in the median, and by about 0.3 e at most, in perchlorates, where our DFT code's match a calculation with all the electrons."}, "notes": ["Sites are numbered by element in the order of the structure's list, and are given only where an element's atoms differ by 0.05 e or more.", "A Bader charge is not an oxidation state: in a salt it's usually smaller, and in an alloy it also counts how the atoms share the space.", "Our own script averages the atoms' charges, and gives any maximum of the density on a bond between two like atoms of a non-metal or metalloid to those atoms.", "The remaining notes are on the crystal's structure and ground state.", "A real form can lie above another if it is made at high pressure or temperature. DFT can also misrank two forms, as r²SCAN puts rutile above anatase, and hcp Co above bcc.", "In a wide-gap oxide of Ti, V, Nb, Ta, Mo or W, the gap in r²SCAN is typically 0 to 15% below the measured edge of absorption, by our tests."], "values": {"mean_charges_e": {"Ba": 1.6, "Sr": 1.59, "Nb": 2.82, "O": -1.34}, "charges_of_unlike_sites_e": {"O1": -1.38, "O2": -1.31}, "mean_basin_volumes_Å3": {"Ba": 23.9, "Sr": 15.3, "Nb": 9.0, "O": 14.5}}, "structure": {"cell": {"a": 5.958, "c": 7.644}, "sites": [["Ba", "1a", 0, 0, 0], ["Ba", "2d", "1/3", "2/3", 0.2971], ["Sr", "1b", 0, 0, 0.5], ["Nb", "2d", "1/3", "2/3", 0.8322], ["O", "3e", 0.5, 0, 0], ["O", "6i", 0.1771, 0.8229, 0.7023]], "relaxed_in": "r²SCAN", "starting_structure": "a calculated one from the Materials Project"}, "ground_state": {"method": "r²SCAN", "program": "our DFT code", "energy_above_hull_meV_per_atom": 8, "magnetic_order": "none"}, "notes_on_the_results": {"notes": ["The remaining notes are on the crystal's structure and ground state.", "The crystal lies 8 meV per atom above another structure of this formula, a measured one (COD 2020161) in space group P6_3/m."]}, "run_times": {"this_property": ["Our DFT code, r²SCAN single point with Bader charges (15 atoms, 240 k-points): 13 s on 4 vCPUs (AMD EPYC)."]}}